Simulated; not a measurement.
{"formula": "Na2PbI4", "space_group": "Cmmm", "property": "point defect", "of": {"defect": "Pb on Na's site"}, "method": {"name": "HSE06 supercell at one k-point, with the atoms held where r²SCAN+rVV10 left them after a search in PBEsol, and corrected for its size", "program": "VASP 6.6.1, with our DFT code for the band gap and the permittivities, and pydefect 0.10.1 for the correction"}, "notes": ["Charges from +3 to −3 were calculated, in a supercell of 56 atoms whose images lie 12.8 Å apart. There, at one mean-value k-point, away from Γ, VASP relaxed 23 defect structures with PBEsol, and then, with r²SCAN+rVV10, the best at each charge that the defect held. A relaxation stops, often at its first step in the second functional, once it is predicted to gain under 4 meV more in the first or 8 meV in the second, and that gain is counted. One that runs out of steps may have up to 50 meV left. The size correction (after Kumagai and Oba) uses a static permittivity of 6.7 to 13.7 by axis.", "Only the nearest neighbours are listed, so longer bonds may be left out.", "The remaining notes are on the crystal's structure and ground state.", "Without spin–orbit coupling, the gap in r²SCAN+rVV10 of a halide of Tl or Pb is typically about 10% too narrow.", "With spin–orbit coupling a gap in r²SCAN+rVV10 is usually too narrow, so it needn't be nearer the real one than the gap without."], "caution": "Some of these results are doubtful; see the notes after them.", "structure": {"cell": {"a": 8.981, "b": 12.824, "c": 4.543}, "sites": [["Na", "4e", 0.25, 0.25, 0], ["Pb", "2c", 0.5, 0, 0.5], ["I", "4g", 0.2434, 0, 0], ["I", "4j", 0, 0.2481, 0.5]], "relaxed_in": "r²SCAN+rVV10", "starting_structure": "a calculated one from the Alexandria database"}, "values": {"host_band_gap_eV": 3.57, "stable_charges": [1, -1, -2, -3], "transition_levels": [{"charges": "+1/-1", "above_valence_band_eV": 2.74, "below_conduction_band_eV": 0.82}, {"charges": "-1/-2", "above_valence_band_eV": 3.09, "below_conduction_band_eV": 0.47}, {"charges": "-2/-3", "above_valence_band_eV": 3.51, "below_conduction_band_eV": 0.06}]}, "ground_state": {"method": "r²SCAN+rVV10", "program": "our DFT code", "energy_above_hull_meV_per_atom": 2, "magnetic_order": "none"}, "notes_on_the_results": {"notes": ["VASP then ran HSE06 on six of the defect's structures and on the perfect cell, with the atoms held. Those are the states that were stable in r²SCAN or might become so, and the hybrid hasn't tested any other charge. The valence-band top is the perfect cell's highest level, moved by r²SCAN's step from its k-point to the true top, and the gap of 3.6 eV is HSE06's by our DFT code. These values leave out spin–orbit coupling, which narrows the ground state's gap by 0.64 eV.", "As the Fermi level rises through the gap, the defect's charge goes from +1 to −1, then −2, then −3. (+1/−1) lies 2.74 eV above the valence-band top and 0.82 eV below the conduction-band bottom. It takes more than one electron at once (negative U), and there the charge 0 lies 0.14 eV higher. (−1/−2) lies 3.09 eV above the valence-band top and 0.47 eV below the conduction-band bottom. (−2/−3) lies 3.51 eV above the valence-band top and 0.06 eV below the conduction-band bottom.", "Counting from the valence-band top, the study from r²SCAN+rVV10's energies, in the same gap, has (+1/0) at 2.50 eV; (0/−1) unsettled at 2.88 eV; (−1/−2) at 3.04 eV; (−2/−3) at 3.54 eV. That study's energy at a charge of 0 isn't plain r²SCAN's, whose self-interaction tends to spread a carrier. The trapped electron's energy is taken from its orbital, as calculated in the same structure without that carrier. Not all of that study's levels are settled.", "At a charge of +1, it has 6 I at 3.22 to 3.25 Å, where Na had 6 I at 3.20 Å. At a charge of −1, it has 5 I at 3.09 to 3.76 Å and 2 Pb at 3.31 to 3.51 Å, where Na had 6 I at 3.20 Å (of which 1 I is now 4.19 Å away), and lies 1.1 Å off the site, and one I atom has moved 1.2 Å off its site. At a charge of −2, with one unpaired electron and 46% of the atoms' spin on one Pb, it has 3 I at 3.03 to 3.62 Å and 2 Pb at 3.16 Å, where Na had 6 I at 3.20 Å (of which 3 I are now 3.75 to 4.44 Å away), and lies 1.4 Å off the site, and one I atom has moved 1.3 Å away from the defect's site. At a charge of −3, it has 2 Pb at 3.01 Å and 3 I at 3.05 to 3.66 Å, where Na had 6 I at 3.20 Å (of which 3 I are now 3.99 to 4.54 Å away), and lies 1.5 Å off the site, and one I atom has moved 1.4 Å away from the defect's site.", "With self-interaction taken out, the study in r²SCAN traps an electron 1.07 eV from the conduction-band bottom, at a charge of 0. Methods can differ by half an eV or more on such a carrier, even on one structure.", "That near the conduction-band bottom, and at so high a charge, (−2/−3) may not lie in the gap at all, given the error of the correction for the cell's size.", "In the study in r²SCAN, the last electron at a charge of −2 and −3 is bound hardly more deeply, if at all, than one that traps itself in the perfect crystal, which gains 0.51 eV with its self-interaction avoided. So it may belong or pass to the host, and those charges may not be stable. In such a compound of Pb, HSE06's gap may be too wide as well as too narrow, and the levels' depths err with it."], "on_the_method": {"known_error": "This sort of defect wasn't checked systematically, but donors' levels deeper than 0.1 eV were 0.3 eV from measured ones on average, and anion vacancies' 0.5 eV."}}, "run_times": {"this_property": ["Our DFT code, r²SCAN single point, 2 runs (7 atoms): 7 s (32 k-points) and 9 s (144 k-points) on 4 vCPUs (Intel Xeon).", "Our DFT code, r²SCAN single point with band energies, 3 runs (7 atoms): from 6 s (105 k-points, bands at 4 k-points) to 9 s (32 k-points, bands at 64 k-points) on 4 vCPUs, summing to 22 s.", "Our DFT code, HSE06 single point with band energies (7 atoms, 36 k-points, bands at 5 k-points): 66 s on 16 vCPUs (Intel Xeon).", "Our DFT code, r²SCAN DFPT Γ-point phonons, permittivity and Born charges with their ground state (7 atoms, 32 k-points, 150-point k-mesh for the density and further k-points of its own for the field's response): 26 s on 16 vCPUs (Intel Xeon).", "pydefect, finite-size charge corrections, 38 runs: 2 to 3 s each on 4 vCPUs, summing to 91 s.", "Its runs, timed or not, include those on the perfect crystal, and the semilocal search for the defect's structures."]}}